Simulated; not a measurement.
{"formula": "Ba3InS4Cl", "space_group": "I4/mcm", "property": "an insulator's quasiparticle gap, as photoemission measures it", "method": {"name": "G₀W₀, starting from the crystal as relaxed in r²SCAN+rVV10", "program": "dft", "settings": {"start": "HSE06"}, "as_run": ["G₀W₀ from HSE06, by the DFT code, on the structure that r²SCAN+rVV10 relaxed in the DFT code, with the screening's full dependence on frequency and without spin–orbit coupling or phonons."], "by_quantity": ["band gap, least direct gap: G₀W₀ from HSE06"], "in_general": "One step of many-body perturbation theory corrects a starting functional's band edges for screened exchange and correlation. Excitons, phonons and spin–orbit coupling, which usually lower absorption edges, are left out. Started from r²SCAN it averaged 0.1 eV above 24 simple solids' measured gaps, and started from HSE06 0.3, scattering by 0.2. From r²SCAN, shallow filled d levels left gaps too narrow, by 1.4 eV in CuCl and 0.5 in ZnO, probably partly because our basis is incomplete. The DFT code calculates the quasiparticle levels. Our own scripts extrapolate them in plane waves and k-points, interpolate the corrections onto the crystal's denser bands, and for heavy atoms may estimate spin–orbit coupling from its effect in r²SCAN."}, "notes": ["G₀W₀ from HSE06, by the DFT code, on the structure that r²SCAN+rVV10 relaxed in the DFT code, with the screening's full dependence on frequency and without spin–orbit coupling or phonons."], "structure": {"cell": {"a": 8.335, "c": 14.435}, "sites": [["Ba", "4a", 0, 0, 0.25], ["Ba", "8h", 0.1533, 0.6533, 0], ["In", "4b", 0, 0.5, 0.25], ["S", "16l", 0.1597, 0.6597, 0.3574], ["Cl", "4c", 0, 0, 0]], "relaxed_in": "r²SCAN+rVV10", "starting_structure": "a measured one from the Crystallography Open Database"}, "values": {"band_gap_by_G₀W₀_from_HSE06_in_eV": 4.75, "least_direct_gap_by_G₀W₀_from_HSE06_in_eV": 4.87, "excess_of_the_least_direct_gap_over_the_band_gap_by_G₀W₀_from_HSE06_in_eV": 0.12}, "notes_on_the_results": {"notes": ["Band gap by G₀W₀: 4.75 eV, indirect, from Γ to the zone-boundary point k = (0, 0, 1). The least direct gap is 4.87 eV, at the zone-boundary point k = (0, 0, 1). Here k is in the reciprocal axes of the conventional cell.", "In HSE06, G₀W₀'s two edge states lie 3.86 eV apart. With bare exact exchange in place of HSE06's exchange and correlation they would lie 10.2 eV apart, so screening takes back 5.5 eV. The quasiparticles' weights Z are 0.79 at the top and 0.83 at the bottom.", "Convergence: 16 k-points, with the screening and the empty bands cut off at 100 eV, give an unconverged 4.59 eV. Extrapolating the mesh, from 4 and 16 points, changes that by +0.01 eV. Extrapolating the basis, by runs with harder PAW files and cutoffs of up to 260 eV on a coarser mesh, from r²SCAN, and by a remainder that is fitted to higher cutoffs in small cells, changes it by +0.15 eV. The numerical error is about ±0.06 eV, mostly from the basis.", "Spin–orbit coupling changes r²SCAN's gap by under 0.02 eV."], "on_the_method": {"caveats": ["The numerical error is about ±0.06 eV, mostly from the basis."], "uncertainty_of_the_calculation": {"band gap": "0.06 eV"}}}, "run_times": {"this_calculation": ["G₀W₀@HSE06 quasiparticle energies with their ground state (18 atoms, 4 k-points, 1,213 bands, 100 eV screening cutoff): 1.8 min on 4 vCPUs (AMD EPYC).", "G₀W₀@HSE06 quasiparticle energies with their ground state (18 atoms, 16 k-points, 1,213 bands, 100 eV screening cutoff): 1.8 min on 16 vCPUs (Intel Xeon).", "G₀W₀@r²SCAN quasiparticle energies with their ground state, 2 runs (18 atoms, 1 k-point): 21 s (1,213 bands, 100 eV screening cutoff) and 37 s (1,307 bands, 105 eV screening cutoff) on 4 vCPUs (AMD EPYC).", "G₀W₀@r²SCAN quasiparticle energies with their ground state (18 atoms, 1 k-point, 2,495 bands, 165 eV screening cutoff): 40 s on 16 vCPUs (Intel Xeon).", "G₀W₀@r²SCAN quasiparticle energies with their ground state (18 atoms, 1 k-point, 4,856 bands, 260 eV screening cutoff): 59 s on 60 vCPUs (AMD EPYC).", "r²SCAN+rVV10 single point with band energies (18 atoms, 16 k-points, bands at 2 k-points): 9 s on 4 vCPUs (AMD EPYC).", "r²SCAN single point, 2 runs (18 atoms): 8 s (16 k-points) and 17 s (75 k-points) on 4 vCPUs (AMD EPYC).", "r²SCAN single point with band energies (18 atoms, 16 k-points, bands at 38 k-points): 10 s on 16 vCPUs (AMD EPYC).", "r²SCAN single point with band energies, 2 runs (18 atoms, 16 k-points): 15 s (bands at 13 k-points) and 15 s (bands at 6 k-points) on 4 vCPUs (AMD EPYC).", "r²SCAN+SOC single point with band energies (18 atoms, 16 k-points, with a search for the band edges over many further k-points): 45 s on 16 vCPUs (AMD EPYC).", "Together these used 2.1 vCPU-hours."]}}